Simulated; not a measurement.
{"formula": "LaV2Ge2", "space_group": "I4/mmm", "property": "Bader charges", "method": {"name": "r²SCAN, with Bader's analysis of the density", "program": "our DFT code", "known_error": "In our tests on over 100 crystals, our DFT code's and VASP's mean charges of an element differed by 0.01 e in the median, and by about 0.3 e at most, in perchlorates, where our DFT code's match a calculation with all the electrons."}, "notes": ["A Bader charge is not an oxidation state: in a salt it's usually smaller, and in an alloy it also counts how the atoms share the space.", "Our own script averages the atoms' charges, and gives any maximum of the density on a bond between two like atoms of a non-metal or metalloid to those atoms.", "Electrons between the atoms, as in an electride, count as an atom's unless the density has a maximum there."], "caution": "The crystal's structure or ground state is in some doubt; see the notes after the results.", "structure": {"cell": {"a": 4.073, "c": 11.693}, "sites": [["La", "2a", 0, 0, 0], ["V", "4d", 0, 0.5, 0.25], ["Ge", "4e", 0, 0, 0.3843]], "relaxed_in": "r²SCAN", "starting_structure": "a calculated one from the Alexandria database"}, "values": {"mean_charges_e": {"La": 1.46, "V": 0.7, "Ge": -1.43}, "mean_basin_volumes_Å3": {"La": 21.6, "V": 13.9, "Ge": 23.8}}, "ground_state": {"method": "r²SCAN", "program": "our DFT code", "energy_above_hull_meV_per_atom": 51, "magnetic_order": "antiferromagnetic"}, "notes_on_the_results": {"notes": ["The remaining notes are on the crystal's structure and ground state.", "Only some starts reach its moments, and DFT often gives such a metal moments that the real one lacks, so this one's may not be real."]}, "run_times": {"this_property": ["Our DFT code, r²SCAN single point with Bader charges (5 atoms, 1,568 k-points, spin-polarised): 1.8 min on 4 vCPUs (AMD EPYC)."]}}